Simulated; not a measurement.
{"formula": "C4H12O14P2Zn", "space_group": "P-1", "property": "electric field gradients and quadrupole couplings", "method": {"name": "r²SCAN+rVV10", "program": "dft", "known_error": "In our tests on 74 crystals, 83 quadrupole couplings of various elements lay typically 10% from the measured ones, and within 25% four times in five, though small ones can be far off."}, "notes": ["The gradients are for atoms at rest. Vzz is the tensor's principal value of largest size. A coupling is the size of eQVzz/h, for the isotope's tabulated quadrupole moment Q (Stone, IAEA, INDC(NDS)-0833, 2021). A site's number counts its element's sites in the structure's order.", "Our tests had no ²H. Where water or a CH₃, NH₃ or NH₄ group turns, a measured coupling is an average, and can be far smaller.", "The remaining notes are on the crystal's structure and ground state.", "The gap in r²SCAN+rVV10 is typically 20 to 30% too narrow, by our tests."], "caution": "Some of these results are doubtful; see the notes after them.", "structure": {"cell": {"a": 5.085, "b": 5.202, "c": 11.654, "alpha": 79.33, "beta": 88.55, "gamma": 84.78}, "sites": [["Zn", "1a", 0, 0, 0], ["H", "2i", 0.0227, 0.8682, 0.6904], ["H", "2i", 0.19, 0.2389, 0.4049], ["H", "2i", 0.2052, 0.2365, 0.8012], ["H", "2i", 0.3867, 0.8324, 0.8232], ["H", "2i", 0.4394, 0.1736, 0.8915], ["H", "2i", 0.4493, 0.7228, 0.4641], ["C", "2i", 0.0254, 0.3028, 0.3447], ["C", "2i", 0.2081, 0.6042, 0.5879], ["P", "2i", 0.2645, 0.4423, 0.1459], ["O", "2i", 0.0898, 0.5124, 0.2555], ["O", "2i", 0.1432, 0.2382, 0.0963], ["O", "2i", 0.2924, 0.7077, 0.0709], ["O", "2i", 0.2813, 0.1021, 0.8641], ["O", "2i", 0.2938, 0.792, 0.5092], ["O", "2i", 0.3008, 0.3741, 0.6044], ["O", "2i", 0.4625, 0.669, 0.7959]], "relaxed_in": "r²SCAN+rVV10", "starting_structure": "a measured one from the Crystallography Open Database"}, "values": {"sites": {"Zn": {"Vzz_1e21_V_per_m2": -2.23, "asymmetry": 0.77, "Vzz_axis": "towards a neighbouring O", "isotope": "67Zn", "quadrupole_coupling_size_MHz": 6.59, "highest_NQR_line_MHz": 1.81}, "H1": {"Vzz_1e21_V_per_m2": 2.63, "asymmetry": 0.08, "isotope": "2H", "quadrupole_coupling_size_MHz": 0.182, "highest_NQR_line_MHz": 0.14}, "H2": {"Vzz_1e21_V_per_m2": 2.65, "asymmetry": 0.07, "isotope": "2H", "quadrupole_coupling_size_MHz": 0.183, "highest_NQR_line_MHz": 0.141}, "H3": {"Vzz_1e21_V_per_m2": 3.69, "asymmetry": 0.09, "isotope": "2H", "quadrupole_coupling_size_MHz": 0.255, "highest_NQR_line_MHz": 0.198}, "H4": {"Vzz_1e21_V_per_m2": 2.63, "asymmetry": 0.15, "isotope": "2H", "quadrupole_coupling_size_MHz": 0.182, "highest_NQR_line_MHz": 0.143}, "H5": {"Vzz_1e21_V_per_m2": 2.72, "asymmetry": 0.15, "isotope": "2H", "quadrupole_coupling_size_MHz": 0.188, "highest_NQR_line_MHz": 0.148}, "H6": {"Vzz_1e21_V_per_m2": 2.25, "asymmetry": 0.15, "isotope": "2H", "quadrupole_coupling_size_MHz": 0.156, "highest_NQR_line_MHz": 0.123}, "C1": {"Vzz_1e21_V_per_m2": 4.1, "asymmetry": 0.31}, "C2": {"Vzz_1e21_V_per_m2": 4.13, "asymmetry": 0.76}, "P": {"Vzz_1e21_V_per_m2": -4.94, "asymmetry": 0.83}, "O1": {"Vzz_1e21_V_per_m2": 16.2, "asymmetry": 0.72, "isotope": "17O", "quadrupole_coupling_size_MHz": 10.0, "highest_NQR_line_MHz": 2.78}, "O2": {"Vzz_1e21_V_per_m2": 9.74, "asymmetry": 0.13, "isotope": "17O", "quadrupole_coupling_size_MHz": 6.03, "highest_NQR_line_MHz": 1.8}, "O3": {"Vzz_1e21_V_per_m2": 8.48, "asymmetry": 0.43, "isotope": "17O", "quadrupole_coupling_size_MHz": 5.25, "highest_NQR_line_MHz": 1.52}, "O4": {"Vzz_1e21_V_per_m2": -11.1, "asymmetry": 0.9, "isotope": "17O", "quadrupole_coupling_size_MHz": 6.88, "highest_NQR_line_MHz": 1.85}, "O5": {"Vzz_1e21_V_per_m2": 12.4, "asymmetry": 0.16, "isotope": "17O", "quadrupole_coupling_size_MHz": 7.71, "highest_NQR_line_MHz": 2.3}, "O6": {"Vzz_1e21_V_per_m2": -12.7, "asymmetry": 0.36, "isotope": "17O", "quadrupole_coupling_size_MHz": 7.87, "highest_NQR_line_MHz": 2.3}, "O7": {"Vzz_1e21_V_per_m2": 11.4, "asymmetry": 0.78, "isotope": "17O", "quadrupole_coupling_size_MHz": 7.06, "highest_NQR_line_MHz": 1.94}}}, "ground_state": {"method": "r²SCAN+rVV10", "program": "dft", "energy_above_hull_meV_per_atom": 83, "magnetic_order": "none"}, "notes_on_the_results": {"notes": ["Where the asymmetry is near 1, Vzz's sign and axis say little.", "The remaining notes are on the crystal's structure and ground state.", "Its volume ends 5% smaller than in the measured structure from which it began. The calculation leaves out thermal and zero-point expansion."]}, "run_times": {"this_property": ["r²SCAN+rVV10 single point with electric field gradients (33 atoms, 140 k-points): 15 s on 16 vCPUs (AMD EPYC)."]}}